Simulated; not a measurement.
{"formula": "Cs2AgAuCl6", "space_group": "I4/mmm", "property": "pair of antisites", "of": {"defect": "Ag and Au on each other's sites", "charge": 0}, "method": {"name": "r²SCAN+rVV10 supercell, relaxed in a fixed cell", "program": "dft", "known_error": "It wasn't checked against measurement; in our tests larger cells changed it by up to 0.52 eV, and may change it by more where the two atoms aren't neighbours or leave their sites."}, "notes": ["Two nearby atoms of unlike elements, from among Ag, Au and Cs, were exchanged in a supercell of 60 atoms that repeats every 12.6 Å, and all atoms were relaxed in the fixed cell.", "Only the neutral defect was calculated, though in a crystal with a gap a charged one may cost less.", "The values leave out spin–orbit coupling.", "The remaining notes are on the crystal's structure and ground state.", "r²SCAN+rVV10 puts Cu's and Ag's filled d levels too high, so such a compound's gap is typically 1 to 2 eV too narrow, and can close."], "caution": "The crystal's structure or ground state is in some doubt; see the notes after the results.", "values": {"energy_to_exchange_two_nearby_atoms_eV": 0.37}, "structure": {"cell": {"a": 7.199, "c": 10.977}, "sites": [["Cs", "4d", 0, 0.5, 0.25], ["Ag", "2a", 0, 0, 0], ["Au", "2b", 0, 0, 0.5], ["Cl", "4e", 0, 0, 0.2188], ["Cl", "8h", 0.2698, 0.2698, 0]], "relaxed_in": "r²SCAN+rVV10", "starting_structure": "a measured one from the Crystallography Open Database"}, "ground_state": {"method": "r²SCAN+rVV10", "program": "dft", "energy_above_hull_meV_per_atom": 0, "magnetic_order": "none"}, "notes_on_the_results": {"notes": ["The cheapest pair is Ag–Au (5.09 Å), whose exchange takes 0.37 eV.", "The mean distance to the atoms that were nearest to each site goes from 2.40 to 2.33 Å with Au on Ag's site (2 Cl) and from 2.34 to 2.41 Å with Ag on Au's site (4 Cl).", "The crystal's gap in r²SCAN+rVV10 is 0.48 eV, and the swap leaves 2.0 empty states in it, about 0.4 eV above the valence band.", "A learned potential (PET-OMat) gave DFT its first guesses, and found no other low minimum by pushing the atoms around this pair, leaving aside any in which it goes back. Also relaxed: Ag–Au (5.49 Å), 0.04 eV higher. Further pairs were relaxed only with that potential, which puts Ag–Cs (4.53 Å) higher, though it can misrank them, but can't rule out Au–Cs (4.53 Å).", "The remaining notes are on the crystal's structure and ground state.", "Its volume ends 5% smaller than in the measured structure from which it began, which is beyond the usual error.", "Learned potentials relaxed some other structures of this formula and put them higher, and DFT didn't calculate them, so one may still be lower."]}, "run_times": {"this_property": ["The learned potential PET-OMat, relaxations of a supercell with an antisite pair (60 atoms, 4 defect positions): 60 s on 16 vCPUs (Intel Xeon).", "r²SCAN+rVV10 relaxation in a fixed cell, 3 runs (60 atoms, 8 k-points, 4 steps): 40 to 45 s each on 16 vCPUs (AMD EPYC), summing to 2.1 min.", "r²SCAN+rVV10 single point, 6 runs (60 atoms): from 55 s (8 k-points, spin-polarised) to 93 s (3×3×3 k-mesh) on 16 vCPUs (AMD EPYC), summing to 6.8 min.", "r²SCAN+rVV10 single point, 2 runs (10 atoms): 14 s (48 k-points) and 31 s (162 k-points) on 4 vCPUs (AMD EPYC).", "Together these used 2.7 vCPU-hours.", "Its runs, timed or not, include those on the perfect crystal."]}}